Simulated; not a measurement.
{"formula": "MoOF", "space_group": "C2/m", "property": "magnetic ordering temperature, exchange couplings and magnons", "method": {"name": "r²SCAN linear response, with a classical Monte Carlo", "program": "Our DFT code and UppASD 6.0.2"}, "notes": ["These values belong to the calculated collinear order, which may well not be the real one, and another order would have others.", "The spins are turned slightly, with all the electrons free to relax, and the energy is mapped on E = −Σ J e·e over pairs of unit vectors, so a positive J favours parallel spins.", "The response leaves out the U with which the crystal was relaxed.", "The model leaves out anisotropy, which can hold a collinear order against a small gain.", "The Curie–Weiss temperature is much rougher than an ordering temperature, and can have the wrong sign where couplings compete.", "A coupling's neighbours are the number of such pairs that an atom of its first site has, on average.", "With the same couplings, quantum spins S would have mean-field and Curie–Weiss temperatures (S + 1)/S times as large as these classical ones.", "The remaining notes are on the crystal's structure and ground state.", "In r²SCAN+U, our DFT code puts Mo₂O₃, of which our lists have no measured sample, 0.2 eV per Mo below a mixture of Mo and MoO₂, with the metal at its fitted energy. VASP, whose U acts on other orbitals, puts it 0.1 eV above. So the energy of a reaction in which trivalent Mo changes its valence is unsure by a few tenths of an eV per Mo, which can bear on the energy above the hull.", "r²SCAN+U+rVV10 can choose the wrong magnetic order, or give one to a crystal that really has none."], "caution": "Some of these results are doubtful; see the notes after them.", "structure": {"cell": {"a": 9.784, "b": 3.331, "c": 5.854, "beta": 127.28}, "sites": [["Mo", "4i", 0.24, 0, 0.2589], ["O", "4i", 0.365, 0, 0.6938], ["F", "4i", 0.1368, 0, 0.7994]], "relaxed_in": "r²SCAN+U+rVV10 (U = 2.7 eV on Mo)", "starting_structure": "a calculated one from the Alexandria database"}, "values": {"neel_temperature_K": null, "mean_field_temperature_K": null, "curie_weiss_temperature_K": -226, "model_keeps_the_order": false, "magnon_bandwidth_meV": null, "mean_spins_with_what_they_induce_μB": {"Mo": 2.93}, "chief_couplings": [{"pair": "Mo–Mo", "distance_Å": 3.18, "neighbours": 2, "spins": "parallel", "J_meV": -8.8}, {"pair": "Mo–Mo", "distance_Å": 3.33, "neighbours": 2, "spins": "parallel", "J_meV": 0.6}, {"pair": "Mo–Mo", "distance_Å": 3.57, "neighbours": 2, "spins": "parallel", "J_meV": 0.5}, {"pair": "Mo–Mo", "distance_Å": 3.74, "neighbours": 1, "spins": "opposed", "J_meV": -31.9}, {"pair": "Mo–Mo", "distance_Å": 4.06, "neighbours": 1, "spins": "opposed", "J_meV": -8.2}, {"pair": "Mo–Mo", "distance_Å": 5.13, "neighbours": 4, "spins": "opposed", "J_meV": -0.6}, {"pair": "Mo–Mo", "distance_Å": 5.17, "neighbours": 4, "spins": "opposed", "J_meV": -0.6}]}, "ground_state": {"method": "r²SCAN+U+rVV10", "program": "our DFT code", "energy_above_hull_meV_per_atom": 194, "magnetic_order": "antiferromagnetic"}, "notes_on_the_results": {"notes": ["In this calculation it is an insulator. The moments on O (0.20 μB) and F (0.12 μB) count as induced, and not as spins. Induced moments are by Hirshfeld's partitioning.", "All of one atom's couplings add up to: Mo +33.9 meV. In such a sum each counts as positive where it favours this order. The model fades them out between 7 and 14 Å, and each sum is of the faded ones, though the chief couplings are given whole. In the model, parallel spins lie 46 meV per spin above this order, with the structure held.", "Cooled in UppASD, the model ends in another collinear order, 10 meV per spin below this order. That gain is 37.1% of the cooled state's energy. In that state the Mo–Mo pairs at 3.18 Å that are parallel in this order have a mean cosine of −1.00, and the Mo–Mo pairs at 5.17 Å that are opposed in this order have a mean cosine of +1.00.", "In a classical Monte Carlo (UppASD) the cooled state orders at 86 K, against 209 K in mean field. Since that state isn't the collinear order that was calculated, neither of its temperatures is given as a value. Couplings from small turns may not hold so far from the calculated order, so they suggest only that turning some spins would lower it.", "The response is on a k-mesh of 150 points, with a smearing of 0.05 eV.", "The remaining notes are on the crystal's structure and ground state.", "Another structure of this formula, one built by analogy with a form of CrOF, in space group P2_1/c, lies 122 meV per atom below the crystal.", "A U works against bonds between atoms of Mo or W, and favours moments in their place. In this crystal, atoms of Mo or W have moments, and their polyhedra share edges or faces. Not all such neighbours really bond. But if these do, their moments, their couplings and the gap may be false, and a form with shorter bonds may be more stable. An oxide may also seem much more stable than it is: of 36 with such moments, the U lowered the energy above the hull in 28, and by over 100 meV per atom in 11.", "The gap in r²SCAN+U+rVV10 may be too narrow, but a U on Mo or W can also open a gap in a crystal that is really a metal."]}, "run_times": {"this_property": ["Our DFT code, r²SCAN single point (12 atoms, 96 k-points, spin-polarised, light settings): 11 s on 4 vCPUs (Intel Xeon).", "Our DFT code, r²SCAN single point with exchange couplings (12 atoms, 150 k-points, spin-polarised): 12 min on 16 vCPUs (Intel Xeon).", "UppASD, classical Heisenberg Monte Carlo temperature scan with the model's ground state (4 spins and 600 couplings per cell, supercells of some thousands of spins): 7.7 min on 2 vCPUs (AMD EPYC).", "Together these used 3.4 vCPU-hours."]}}